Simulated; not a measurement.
{"material": "amorphous SiO₂/largely crystalline HfO₂ with an oxide layer of 50% Al and 50% P", "family": "dipole layers between amorphous silica and largely crystalline hafnia", "design": {"dopant": "P", "codopant": "Al", "share": 50}, "added_cations_1e14_per_cm2": {"Al": 3.63, "P": 3.63}, "method": "Learned potentials made this structure. NEP89 quenched the two films, and PET-MAD relaxed them, and then, with every mass set to 25 u, melted the middle of the stack at 5000 K, held it at 3200 K for 4.5 ps, cooled it to 1400 K in 9 ps and then to 100 K, and relaxed it. r²SCAN at 500 eV (PAW, Γ point, dipole correction) then relaxed it for up to 12 steps, towards 0.12 eV/Å. Atoms tagged 0 stayed where the potentials put them, and those tagged 2 moved as one body. The undoped stacks' and crystalline oxides' values were calculated beforehand in the DFT code, with the same PAW files. A threshold shift is the vacuum step of a blank, which is the same stack with a layer of HfO₂, less this stack's. In trials with P alone, no chain of bonds joined the silica to the hafnia in 3 of 16 cells. The shift of such a cell is that of two separate faces with the oxide between them, and not of a bonded gate stack.", "check_against_measurements": "This method missed its check: for six elements, differences between mean shifts were 0.32 V off, where 0.25 was allowed and predicting no change gives 0.44. That supports a large change's direction, and not its size. The other quantities are unchecked. Measured with Al alone, in other stacks: +40 mV for each 10¹⁴/cm² (Suarez-Segovia et al., IEEE Electron Device Letters), and +0.12 V for 0.56 nm of its oxide (Zheng et al., IEEE Transactions on Electron Devices, 2022). No measured shift was compared for P.", "limits": "There is no silicon channel, gate metal or fixed charge, and the layer was put at the interface by hand. The potentials have no explicit long-range electrostatics. PET-MAD's energies favour large dipoles more than r²SCAN's do, so it probably exaggerates differences between layers. The slab's free faces can set its gap. The melt's height is fixed by an assumed volume for each oxide, which the added thickness mostly repeats.", "note": "This is one small glass. Its step scatters from glass to glass by 0.6 to 1.2 V, depending on the layer, so only the mean of many is a prediction. A state's shares are as the DFT code divides it among the atoms, and another division would give other shares.", "zero_of_the_shifts": "The blank only adds HfO₂ to HfO₂, which should shift nothing, yet its vacuum step lies 0.26 ± 0.05 V from that of the stack with no layer, for an unknown cause. So the zero of these shifts is unsure by about that much, and those from the blank were mostly more negative than the measured ones. This layer's mean shift is negative from the blank and positive from the stack with no layer, so the calculation doesn't show which way it moves a threshold.", "threshold_shift_of_all_cells_V": {"mean": -0.025, "standard_error": 0.11, "cells": 124, "mean_from_the_stack_with_no_layer": 0.246}, "r2SCAN": {"vacuum_step_hafnia_less_silica_eV": -1.18, "slab_gap_eV": 4.385, "highest_filled_state_shares": {"O": 0.94, "Si": 0.0, "Hf": 0.04, "P": 0.0, "Al": 0.01}, "lowest_empty_state_shares": {"O": 0.37, "Si": 0.0, "Hf": 0.62, "P": 0.0, "Al": 0.0}, "threshold_shift_V": -0.243, "largest_force_left_eV_per_angstrom": 0.494, "dopants": {"Al": {"effective_coordination_number": 3.85, "oxygen_bond_angstrom": 1.767, "share_of_its_oxygens_on_Si": 0.35, "share_of_its_oxygens_on_Hf": 0.53}, "P": {"effective_coordination_number": 3.98, "oxygen_bond_angstrom": 1.537, "share_of_its_oxygens_on_Si": 0.12, "share_of_its_oxygens_on_Hf": 0.75}}, "Si_O_Si_bridges": 41, "oxygens_on_one_Si": 14, "O_O_bonds": 0}, "structure_from_the_learned_potentials": {"cell_angstrom": [10.5, 10.5, 29.0], "elements": "O O Si O O O O O O Si Si O Si Si Si O O O Si O O O Si O O O Si Si O O Si O O O Si O Si O O Si O O O O O Si O Si O Si Si O O Si Si Si O O O O O Si O O O O Si Si O O O O Hf Hf O Hf O O Hf O Hf O O Hf Hf O Hf O Hf O O O O O O Hf O O O O O Hf O Hf O O Hf Hf O O Hf O O O O O O O O O Hf O O O O Hf O O Hf Hf Hf O O Hf O Hf Hf O O O O O Hf O O O O O P P O Al O O O O O O P O Al O P O O O Al Al", "tags": "100001000111110101000100000111101001000111011101100111001001000100101010111212121111222121222211111122111121212122212122121122121111222222221122111111111111111111111111", "positions_angstrom": [[5.238, 4.31, 9.997], [2.27, 1.735, 8.222], [4.449, 5.534, 6.024], [8.019, 7.15, 5.031], [8.524, 3.012, 6.256], [9.45, 3.696, 11.272], [5.318, 6.712, 5.283], [0.569, 9.319, 8.472], [6.514, 10.289, 7.522], [4.198, 9.507, 9.832], [4.144, 6.79, 10.981], [5.572, 8.786, 9.346], [0.816, 2.76, 15.492], [2.131, 2.704, 9.608], [6.81, 8.898, 8.339], [0.644, 3.66, 14.166], [5.598, 1.404, 5.659], [8.333, 8.975, 8.986], [6.651, 0.181, 5.924], [6.735, 7.722, 7.229], [9.37, 0.597, 7.675], [7.541, 3.058, 13.564], [8.494, 4.187, 7.368], [1.124, 5.967, 8.147], [9.398, 8.479, 6.722], [2.342, 7.92, 7.0], [1.857, 1.486, 6.634], [9.709, 2.764, 9.952], [4.404, 0.272, 10.754], [3.673, 5.41, 11.761], [9.1, 0.324, 11.576], [7.057, 4.287, 8.069], [5.147, 3.446, 12.567], [2.818, 5.676, 5.93], [5.484, 4.293, 8.414], [1.318, 3.092, 17.018], [4.62, 2.615, 6.156], [8.17, 0.663, 5.487], [8.886, 5.684, 6.952], [6.972, 6.836, 12.278], [0.71, 2.161, 10.113], [8.4, 6.873, 11.525], [1.88, 10.378, 6.402], [5.754, 6.831, 11.165], [0.652, 6.718, 10.579], [1.706, 5.922, 9.628], [4.791, 5.529, 7.619], [4.292, 3.928, 11.284], [6.899, 8.14, 13.241], [1.972, 9.331, 7.635], [1.638, 6.504, 6.68], [9.869, 1.19, 12.765], [2.319, 10.193, 12.748], [6.27, 4.02, 13.62], [9.27, 1.555, 6.352], [6.573, 7.714, 5.609], [3.193, 6.641, 9.653], [0.367, 1.914, 6.075], [4.869, 4.063, 5.424], [7.61, 10.43, 12.102], [4.868, 2.918, 7.758], [9.285, 6.987, 6.07], [3.149, 9.836, 8.627], [6.699, 5.526, 13.193], [9.59, 3.572, 8.396], [6.321, 9.27, 5.137], [6.849, 9.762, 13.371], [9.541, 9.507, 7.978], [1.918, 4.32, 9.65], [3.066, 2.214, 5.837], [3.324, 2.713, 10.751], [0.346, 6.641, 5.679], [5.082, 4.938, 19.592], [8.381, 4.37, 19.87], [10.042, 0.148, 20.308], [3.088, 0.768, 22.431], [1.102, 0.852, 18.266], [8.338, 9.86, 21.953], [4.711, 10.151, 19.782], [6.587, 7.455, 23.966], [9.857, 1.918, 17.765], [8.168, 1.275, 18.704], [9.852, 5.847, 20.224], [2.936, 1.842, 17.915], [10.088, 6.016, 22.443], [3.084, 4.642, 23.916], [8.341, 3.351, 23.539], [6.293, 9.192, 18.906], [4.839, 8.603, 23.537], [0.886, 8.209, 19.044], [1.339, 7.132, 22.15], [4.836, 1.886, 22.146], [4.838, 7.134, 22.148], [3.086, 9.892, 23.899], [9.896, 9.419, 11.306], [8.192, 9.947, 19.77], [9.714, 6.293, 17.25], [9.178, 10.461, 16.875], [7.714, 10.26, 14.71], [1.312, 5.767, 18.589], [10.086, 7.454, 23.965], [3.088, 6.015, 22.443], [6.485, 2.516, 16.94], [1.332, 4.301, 19.845], [5.121, 8.581, 16.402], [2.898, 3.262, 19.278], [6.587, 6.018, 22.44], [2.793, 7.112, 18.882], [10.092, 2.201, 23.959], [6.59, 3.402, 19.642], [8.338, 8.606, 23.538], [6.773, 5.778, 20.308], [8.343, 4.61, 21.96], [1.342, 1.886, 22.141], [1.333, 9.857, 21.952], [6.53, 0.591, 20.404], [6.59, 9.898, 23.909], [4.847, 1.366, 18.672], [4.843, 9.858, 21.953], [10.093, 4.644, 23.917], [1.392, 9.979, 19.807], [3.088, 2.198, 23.966], [8.595, 8.126, 18.994], [10.154, 3.155, 19.697], [4.834, 4.608, 21.96], [4.837, 3.351, 23.541], [1.682, 1.43, 15.098], [6.588, 4.644, 23.911], [6.588, 7.703, 17.627], [9.46, 3.111, 13.192], [1.335, 10.205, 14.367], [3.204, 5.672, 20.336], [8.336, 7.134, 22.148], [10.09, 0.766, 22.433], [6.588, 2.204, 23.962], [1.338, 8.601, 23.537], [6.588, 0.769, 22.434], [3.09, 7.452, 23.969], [10.087, 9.896, 23.908], [8.339, 1.885, 22.146], [9.788, 2.249, 15.797], [3.213, 8.711, 19.99], [1.341, 3.35, 23.539], [1.338, 4.606, 21.958], [8.722, 4.887, 15.367], [5.303, 10.177, 13.409], [4.896, 6.74, 18.607], [8.848, 4.013, 17.798], [3.638, 8.952, 16.562], [8.746, 9.592, 15.708], [2.858, 7.698, 16.963], [6.513, 1.929, 18.679], [2.97, 0.705, 20.295], [7.98, 8.375, 16.239], [3.482, 10.057, 17.652], [5.593, 4.054, 15.137], [2.954, 9.427, 15.274], [4.926, 4.34, 17.597], [8.674, 5.258, 16.793], [3.796, 8.445, 11.188], [10.074, 7.032, 18.82], [7.305, 5.828, 17.326], [5.278, 3.336, 16.49], [4.024, 2.468, 16.285], [8.873, 1.355, 10.288], [10.022, 9.281, 14.854], [3.979, 10.105, 12.311], [9.807, 7.714, 11.038]]}, "structure_after_r2SCAN": {"cell_angstrom": [10.5, 10.5, 29.0], "elements": "O O Si O O O O O O Si Si O Si Si Si O O O Si O O O Si O O O Si Si O O Si O O O Si O Si O O Si O O O O O Si O Si O Si Si O O Si Si Si O O O O O Si O O O O Si Si O O O O Hf Hf O Hf O O Hf O Hf O O Hf Hf O Hf O Hf O O O O O O Hf O O O O O Hf O Hf O O Hf Hf O O Hf O O O O O O O O O Hf O O O O Hf O O Hf Hf Hf O O Hf O Hf Hf O O O O O Hf O O O O O P P O Al O O O O O O P O Al O P O O O Al Al", "tags": "100001000111110101000100000111101001000111011101100111001001000100101010111212121111222121222211111122111121212122212122121122121111222222221122111111111111111111111111", "positions_angstrom": [[5.174, 4.33, 9.961], [2.27, 1.735, 8.222], [4.449, 5.534, 6.024], [8.019, 7.15, 5.031], [8.524, 3.012, 6.256], [9.459, 3.678, 11.269], [5.318, 6.712, 5.283], [0.569, 9.319, 8.472], [6.514, 10.289, 7.522], [4.21, 9.491, 9.812], [4.069, 6.769, 10.94], [5.563, 8.747, 9.317], [0.845, 2.554, 15.205], [2.041, 2.673, 9.585], [6.81, 8.898, 8.339], [0.79, 3.508, 13.938], [5.598, 1.404, 5.659], [8.335, 8.981, 8.987], [6.651, 0.181, 5.924], [6.735, 7.722, 7.229], [9.37, 0.597, 7.675], [7.464, 2.789, 13.216], [8.494, 4.187, 7.368], [1.124, 5.967, 8.147], [9.398, 8.479, 6.722], [2.342, 7.92, 7.0], [1.857, 1.486, 6.634], [9.667, 2.754, 9.947], [4.49, 0.256, 10.7], [3.617, 5.378, 11.735], [9.029, 0.288, 11.506], [7.057, 4.287, 8.069], [5.086, 3.267, 12.326], [2.818, 5.676, 5.93], [5.484, 4.293, 8.414], [1.199, 2.885, 16.759], [4.62, 2.615, 6.156], [8.17, 0.663, 5.487], [8.886, 5.684, 6.952], [6.906, 6.761, 12.086], [0.637, 2.076, 10.061], [8.328, 6.882, 11.345], [1.88, 10.378, 6.402], [5.678, 6.777, 11.01], [0.613, 6.702, 10.588], [1.644, 5.89, 9.638], [4.791, 5.529, 7.619], [4.186, 3.9, 11.18], [6.748, 8.047, 13.069], [1.972, 9.331, 7.635], [1.638, 6.504, 6.68], [9.879, 1.067, 12.713], [2.178, 10.549, 12.262], [6.271, 3.836, 13.256], [9.27, 1.555, 6.352], [6.573, 7.714, 5.609], [3.128, 6.594, 9.626], [0.367, 1.914, 6.075], [4.869, 4.063, 5.424], [7.547, 10.324, 11.963], [4.868, 2.918, 7.758], [9.285, 6.987, 6.07], [3.149, 9.836, 8.627], [6.721, 5.355, 12.88], [9.59, 3.572, 8.396], [6.321, 9.27, 5.137], [6.721, 9.68, 13.205], [9.541, 9.507, 7.978], [1.787, 4.287, 9.685], [3.066, 2.214, 5.837], [3.25, 2.672, 10.671], [0.346, 6.641, 5.679], [4.86, 4.547, 18.948], [8.173, 3.981, 19.142], [9.924, -0.108, 19.489], [2.936, 0.403, 21.632], [1.035, 0.472, 17.585], [8.185, 9.494, 21.153], [4.608, 9.658, 18.988], [6.434, 7.089, 23.166], [9.799, 1.542, 17.356], [8.033, 1.16, 18.126], [9.72, 5.422, 19.463], [2.87, 1.409, 17.279], [9.935, 5.65, 21.643], [2.931, 4.276, 23.117], [8.189, 2.986, 22.74], [6.215, 8.771, 18.01], [4.687, 8.237, 22.737], [0.806, 7.872, 18.191], [1.187, 6.766, 21.351], [4.684, 1.521, 21.346], [4.686, 6.768, 21.348], [2.933, 9.527, 23.1], [9.902, 9.402, 11.297], [8.116, 9.569, 18.909], [9.538, 6.094, 16.507], [9.019, 9.987, 16.698], [7.597, 10.148, 14.547], [1.126, 5.444, 17.801], [9.934, 7.088, 23.166], [2.936, 5.65, 21.643], [6.354, 2.2, 16.36], [1.262, 3.922, 18.983], [4.817, 8.18, 15.439], [2.954, 2.906, 18.658], [6.434, 5.653, 21.64], [2.625, 6.776, 18.031], [9.939, 1.836, 23.16], [6.333, 3.02, 19.052], [8.185, 8.24, 22.738], [6.622, 5.426, 19.489], [8.19, 4.245, 21.16], [1.19, 1.52, 21.341], [1.181, 9.492, 21.153], [6.365, 0.168, 19.59], [6.438, 9.532, 23.109], [4.742, 0.862, 17.869], [4.691, 9.493, 21.154], [9.94, 4.278, 23.118], [1.266, 9.575, 19.061], [2.935, 1.833, 23.166], [8.688, 7.779, 18.568], [10.028, 2.805, 19.008], [4.681, 4.242, 21.161], [4.685, 2.986, 22.742], [1.671, 1.167, 14.927], [6.436, 4.279, 23.111], [6.15, 7.303, 16.688], [9.413, 3.133, 13.221], [0.991, 10.32, 13.716], [2.984, 5.354, 19.541], [8.184, 6.769, 21.349], [9.937, 0.401, 21.633], [6.435, 1.839, 23.162], [1.186, 8.236, 22.738], [6.435, 0.403, 21.635], [2.938, 7.086, 23.169], [9.935, 9.53, 23.108], [8.187, 1.52, 21.347], [9.788, 1.985, 15.34], [3.077, 8.295, 19.245], [1.188, 2.985, 22.739], [1.186, 4.241, 21.158], [8.818, 4.584, 14.65], [5.211, 10.172, 13.311], [4.686, 6.419, 17.818], [8.651, 3.85, 17.1], [3.328, 8.586, 15.664], [8.634, 9.293, 15.375], [2.612, 7.299, 16.07], [6.335, 1.548, 18.093], [2.88, 0.296, 19.464], [7.863, 8.035, 15.709], [3.285, 9.608, 16.84], [5.539, 3.913, 14.713], [2.644, 9.14, 14.416], [4.807, 4.046, 17.022], [8.55, 5.035, 16.07], [3.738, 8.431, 11.151], [10.006, 6.654, 18.131], [7.112, 5.563, 16.276], [5.17, 3.043, 15.934], [3.903, 2.226, 15.669], [8.797, 1.357, 10.27], [9.903, 9.142, 14.509], [3.873, 10.185, 12.234], [9.766, 7.704, 10.975]]}, "run_times": ["melt and quench of 2 cells with the learned potential PET-MAD, 64 runs (168 atoms): 2,604 to 7,128 s each on 4 vCPUs (AMD EPYC, Intel Xeon).", "r²SCAN relaxation, 127 runs (168 atoms): 114 to 1,436 s each on 16 vCPUs (AMD EPYC, Intel Xeon).", "HSE06 single point, 4 runs (168 atoms): 409 to 771 s each on 16 vCPUs (AMD EPYC, Intel Xeon)."]}